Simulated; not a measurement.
{"formula": "Cu3NbSe4", "space_group": "P-43m", "property": "an insulator's band gap by Slater's half-occupation idea, a semilocal stand-in for GW", "method": {"name": "the DFT-1/2 method, starting from the crystal as relaxed in r²SCAN", "program": "VASP 6.6.1; Quantum ESPRESSO 7.5 for the free atoms' tabulated potentials", "run_in": "PBEsol-1/2", "in_general": "Ferreira, Marques and Teles's method (2008) adds to PBEsol the change in an atom's potential on losing half an electron, cut off to give the widest gap. It is self-consistent, without spin–orbit coupling. Against Tran and Blaha's measured gaps (2017), ours average 0.3 eV too wide for 32 semiconductors (at worst 1.0), and too narrow for five wide-gap oxides (0.5), seven wide-gap halides (1.0), and copper(I) oxide and halides (0.9). Quantum ESPRESSO's atomic code gives that change in the potential, and VASP the levels. Our own scripts trim the change, add it to the PAW data, choose the shells and radii, and find the band edges.", "caveats": ["The compounds of copper(I) that we compared with measurement have much Cu d at the top too. On average the gaps of three halides and an oxide came out 0.9 eV too narrow, and those of six chalcopyrites with S, Se or Te 0.3 eV.", "Its base functional and its rule for d shells were kept here partly because the alternatives overshot measured gaps further, and this crystal may have been among those compared."]}, "notes": ["In plain PBEsol, the valence top's projection on the atoms' orbitals is 51% Cu d and 45% Se p. Half an electron was taken from each of Cu 3d and Se 4p."], "values": {"band_gap_in_PBEsol-1/2_in_eV": 2.2, "excess_of_the_least_direct_gap_over_the_band_gap_in_PBEsol-1/2_in_eV": 0.29}, "structure": {"cell": {"a": 5.663}, "sites": [["Cu", "3c", 0, 0.5, 0.5], ["Nb", "1b", 0.5, 0.5, 0.5], ["Se", "4e", 0.2505, 0.2505, 0.2505]], "relaxed_in": "r²SCAN", "starting_structure": "a calculated one from the Materials Project"}, "notes_on_the_results": {"notes": ["Band gap in PBEsol-1/2, by VASP, on the structure that r²SCAN gave: 2.20 eV, indirect, from R to X. The least direct gap is 2.50 eV, at a point near k = (0.5, 0.5, 0.3). Here k is in the reciprocal axes of the conventional cell.", "The radii were scanned on a coarser k-mesh, where plain PBEsol gives a gap of 1.35 eV. Each shell was scanned with the other kept shells corrected. With Cu 3d's potential cut off at 1.82, 2.13 and 2.49 Å, the gap is 2.15, 2.20 and 2.15 eV, against 1.59 without it, so 2.12 Å was taken, at the peak of a curve through those. With Se 4p's potential cut off at 1.59, 1.86 and 2.18 Å, the gap is 2.16, 2.21 and 2.15 eV, against 1.88 without it, so 1.86 Å was taken.", "With the correction, the projection is 54% Cu d and 42% Se p at the valence top, and 57% Nb d, 19% Se p and 18% Cu d at the conduction bottom. The compounds of copper(I) that we compared with measurement have much Cu d at the top too. On average the gaps of three halides and an oxide came out 0.9 eV too narrow, and those of six chalcopyrites with S, Se or Te 0.3 eV.", "Band gap in r²SCAN itself, by our DFT code in the ground state: 1.54 eV, indirect, from R to X."]}, "run_times": {"this_calculation": ["VASP, PBEsol-1/2 ground state and band-edge search, with the coarser runs that choose the correction (8 atoms, 54 k-points): 3.1 min on 16 vCPUs (AMD EPYC)."]}}